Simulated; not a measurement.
{"formula": "InSe3", "space_group": "P1", "property": "electric field gradients and quadrupole couplings", "method": {"name": "r²SCAN+rVV10", "program": "dft", "known_error": "In our tests on 74 crystals, 83 quadrupole couplings of various elements lay typically 10% from the measured ones, and within 25% four times in five, though small ones can be far off."}, "notes": ["The gradients are for atoms at rest. Vzz is the tensor's principal value of largest size. A coupling is the size of eQVzz/h, for the isotope's tabulated quadrupole moment Q (Stone, IAEA, INDC(NDS)-0833, 2021). A site's number counts its element's sites in the structure's order.", "Spin–orbit coupling is left out, which can move the gradients at and beside In. In our tests it moved some heavy elements' by next to nothing, and Bi's in Bi₂Se₃ by over half."], "caution": "Some of these results are doubtful; see the notes after them.", "structure": {"cell": {"a": 3.958, "b": 7.091, "c": 8.586, "alpha": 71.81, "beta": 88.46, "gamma": 80.68}, "sites": [["In", "1a", 0, 0, 0], ["In", "1a", 0.4626, 0.276, 0.6024], ["Se", "1a", 0.033, 0.3248, 0.2339], ["Se", "1a", 0.3261, 0.5425, 0.3147], ["Se", "1a", 0.4531, 0.0375, 0.2218], ["Se", "1a", 0.5684, 0.7863, 0.912], ["Se", "1a", 0.5727, 0.9018, 0.621], ["Se", "1a", 0.9267, 0.3548, 0.7749]], "relaxed_in": "r²SCAN+rVV10", "starting_structure": "a calculated one from the Alexandria database"}, "values": {"sites": {"In1": {"Vzz_1e21_V_per_m2": 3.78, "asymmetry": 0.96, "Vzz_axis": "at 48° to its shortest bond (to Se)", "isotope": "115In", "quadrupole_coupling_size_MHz": 70.6, "highest_NQR_line_MHz": 10.8}, "In2": {"Vzz_1e21_V_per_m2": -5.87, "asymmetry": 0.52, "Vzz_axis": "towards a neighbouring Se", "isotope": "115In", "quadrupole_coupling_size_MHz": 110, "highest_NQR_line_MHz": 17.8}, "Se1": {"Vzz_1e21_V_per_m2": -70.7, "asymmetry": 0.28}, "Se2": {"Vzz_1e21_V_per_m2": 41.4, "asymmetry": 0.71}, "Se3": {"Vzz_1e21_V_per_m2": 34.1, "asymmetry": 0.52}, "Se4": {"Vzz_1e21_V_per_m2": 34.9, "asymmetry": 0.62}, "Se5": {"Vzz_1e21_V_per_m2": -55.0, "asymmetry": 1.0}, "Se6": {"Vzz_1e21_V_per_m2": -5.4, "asymmetry": 0.38}}}, "ground_state": {"method": "r²SCAN+rVV10", "program": "dft", "energy_above_hull_meV_per_atom": 84, "magnetic_order": "none"}, "notes_on_the_results": {"notes": ["By Löwdin's projections, In1's p orbital along the axis of Vzz holds 0.51 electrons, and the two across it 0.54 each on average; In2's p orbital along the axis of Vzz holds 0.55 electrons, and the two across it 0.51 each on average. These counts move charge from anions to cations, so they compare only between sites with like neighbours, and to about 0.03 electron. In our tests an imbalance of under 0.2 electron followed the gradient poorly.", "Where the asymmetry is near 1, Vzz's sign and axis say little.", "The remaining notes are on the crystal's structure and ground state.", "Another structure of this formula, one from Alexandria in space group P1 too but with its atoms arranged differently, lies 22 meV per atom below the crystal.", "In r²SCAN+rVV10, a gap as narrow as this crystal's is often half the real one, or less."]}, "run_times": {"this_property": ["r²SCAN+rVV10 single point with electric field gradients (8 atoms, 192 k-points): 13 s on 16 vCPUs (AMD EPYC).", "r²SCAN+rVV10 single point (8 atoms, 192 k-points): 22 s on 16 vCPUs (AMD EPYC).", "Together these used 9.3 vCPU-minutes."]}}